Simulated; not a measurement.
{"formula": "Lu6FeSb2", "space_group": "P-62m", "property": "magnetic moments under pressure", "method": {"name": "r²SCAN, from cells of slightly less and more volume with the shape and atoms relaxed, at 0 K", "program": "dft", "known_error": "In our tests of r²SCAN on three strongly magnetic metals, the net moment's fall with pressure was within 12% of the measured one in two of them, but three times too small in YFe₂, and in 29 crystals whose d ln m/d ln V was 1 or more, another meta-GGA found no magnetic order in half, and typically differed by a factor of two in the rest."}, "notes": ["The values leave out spin–orbit coupling.", "The remaining notes are on the crystal's structure and ground state.", "r²SCAN can give a metal moments that are too large, or that the real one lacks, and can choose the wrong order."], "structure": {"cell": {"a": 7.979, "c": 4.09}, "sites": [["Lu", "3f", 0.3934, 0, 0], ["Lu", "3g", 0.7625, 0, 0.5], ["Fe", "1a", 0, 0, 0], ["Sb", "2d", "1/3", "2/3", 0.5]], "relaxed_in": "r²SCAN", "starting_structure": "a measured one from the Crystallography Open Database"}, "values": {"log_moment_slope_with_log_volume": 1.21, "hydrostatic_bulk_modulus_GPa": 68.7}, "ground_state": {"method": "r²SCAN", "program": "dft", "energy_above_hull_meV_per_atom": 0, "magnetic_order": "ferromagnetic"}, "notes_on_the_results": {"notes": ["With 2% less and more volume (steps of 0.02 in ln V), and the shape and atoms relaxed, in the same magnetic order, the pressure changes by +1.43 and −1.32 GPa, which is a bulk modulus of 68.7 GPa. Each 1% of volume changes a by 0.29% and c by 0.43%.", "The integral of the spin density's size, which is 0.47 μB per atom, changes by −2.47% when squeezed and by +2.37% when stretched, so d ln m/d ln V is 1.21. The net moment changes by −0.006 and +0.004 μB per formula unit."]}, "run_times": {"this_property": ["r²SCAN relaxation in a fixed cell, 5 runs (9 atoms, 588 k-points, spin-polarised): from 49 s (2 steps) to 67 s (3 steps) on 16 vCPUs (AMD EPYC), summing to 4.8 min."]}}